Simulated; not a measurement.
{"formula": "NiGeTaO6", "space_group": "P4_2nm", "property": "band gap", "method": {"name": "HSE06, without phonons or spin–orbit coupling, but for the values that name the coupling", "program": "dft", "known_error": "In our tests on 44 magnetic insulators of 3d metals, HSE06 missed the measured gap, mostly an edge of absorption, by 0.7 eV on average, and was usually too wide."}, "notes": ["The least direct gap is taken within one spin.", "HSE06's band edges were sought on its k-mesh, at points where the ground state's bands lie at or near their edges, and where its own levels pointed to a narrower gap. So a place that symmetry doesn't fix is usually taken from those bands, and is only rough.", "HSE06 can hold up moments and open a false gap in a compound that is really a metal, as many with one d electron or a mixed valence are.", "That is with the moments along c, and is only an estimate, since a magnet's band edges may be other states in the two methods.", "Coordinates of k are in the reciprocal axes of the conventional cell.", "The remaining notes are on the crystal's structure and ground state.", "r²SCAN+U can choose the wrong magnetic order, or give one to a crystal that really has none."], "caution": "The crystal's structure or ground state is in some doubt; see the notes after the results.", "structure": {"cell": {"a": 4.573, "c": 8.815}, "sites": [["Ni", "2a", 0, 0, 0], ["Ge", "2a", 0, 0, 0.3324], ["Ta", "2a", 0, 0, 0.6689], ["O", "4c", 0.1914, 0.1914, 0.4928], ["O", "4c", 0.1887, 0.1887, 0.1703], ["O", "4c", 0.2046, 0.2046, 0.8304]], "relaxed_in": "r²SCAN+U (U = 2.4 eV on Ni)", "starting_structure": "a calculated one from the Alexandria database"}, "values": {"band_gap_eV": 1.69, "gap_type": "indirect", "valence_top_at": "X", "conduction_bottom_at": "near k = (0.2, 0.2, 0.3)", "least_direct_gap_eV": 1.74, "least_direct_gap_at": "near k = (0.24, 0.22, 0.43)", "band_gap_with_spin_orbit_eV": 1.69, "sizes_of_the_largest_moments_within_atomic_spheres_μB": {"Ni": 0.94}}, "ground_state": {"method": "r²SCAN+U", "program": "dft", "energy_above_hull_meV_per_atom": 99, "band_gap_eV": 0.27, "band_gap_with_spin_orbit_eV": 0.27, "magnetic_order": "ferromagnetic"}, "notes_on_the_results": {"notes": ["Both edges belong to the majority spin.", "Spin–orbit coupling doesn't change the gap in r²SCAN+U on this structure, and so is taken not to change HSE06's.", "The coupling changes the ground state's gap by at most a third, and on average narrows its direct gaps by under a third of the least one, so the bands are taken not to be inverted by it.", "The remaining notes are on the crystal's structure and ground state.", "A distortion to a lower symmetry strains the crystal by up to 1.1% and shifts atoms by up to 0.07 Å, which is averaged out in the structure that is given."]}, "run_times": {"this_property": ["HSE06 single point with band energies, 2 runs (18 atoms, 50 k-points, spin-polarised): 1.8 min (bands at 10 k-points) and 2.2 min (bands at 20 k-points) on 16 vCPUs (AMD EPYC)."]}}